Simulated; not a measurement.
{"formula": "MgNbNi6", "space_group": "P4/mmm", "property": "electric field gradients and quadrupole couplings", "method": {"name": "r²SCAN", "program": "our DFT code", "known_error": "In our tests on 74 crystals, none a known magnet or with a U, 83 quadrupole couplings lay typically 10% from the measured ones, but small ones can be far off, and in four salts with nearly degenerate d orbitals Fe's Mössbauer splittings were mostly 1.6 to 3 times too large."}, "notes": ["The gradients are for atoms at rest. Vzz is the tensor's principal value of largest size. A coupling is the size of eQVzz/h, for the isotope's tabulated quadrupole moment Q (Stone, IAEA, INDC(NDS)-0833, 2021). A site's number counts its element's sites in the structure's order.", "The gradients are those of the magnetic state, whose order, uneven filling of the orbitals or slight distortion can give a site a gradient or an asymmetry that the structure's symmetry forbids. Where it makes a site's atoms differ, the largest is given. An NQR line leaves out the hyperfine field of that order, which would split it."], "caution": "Some of these results are doubtful; see the notes after them.", "structure": {"cell": {"a": 3.636, "c": 7.159}, "sites": [["Mg", "1a", 0, 0, 0], ["Nb", "1b", 0, 0, 0.5], ["Ni", "1c", 0.5, 0.5, 0], ["Ni", "1d", 0.5, 0.5, 0.5], ["Ni", "4i", 0, 0.5, 0.2518]], "relaxed_in": "r²SCAN", "starting_structure": "a guess, made by putting other elements into a known structure and scaling its cell"}, "values": {"sites": {"Mg": {"Vzz_1e21_V_per_m2": 0.11, "asymmetry": 0.0, "isotope": "25Mg", "quadrupole_coupling_size_MHz": 0.527, "highest_NQR_line_MHz": 0.158}, "Nb": {"Vzz_1e21_V_per_m2": 0.67, "asymmetry": 0.0, "Vzz_axis": "along c", "isotope": "93Nb", "quadrupole_coupling_size_MHz": 5.2, "highest_NQR_line_MHz": 0.866}, "Ni1": {"Vzz_1e21_V_per_m2": 0.51, "asymmetry": 0.0, "isotope": "61Ni", "quadrupole_coupling_size_MHz": 1.99, "highest_NQR_line_MHz": 0.996}, "Ni2": {"Vzz_1e21_V_per_m2": -3.63, "asymmetry": 0.0, "isotope": "61Ni", "quadrupole_coupling_size_MHz": 14.2, "highest_NQR_line_MHz": 7.12}, "Ni3": {"Vzz_1e21_V_per_m2": -2.56, "asymmetry": 0.06, "isotope": "61Ni", "quadrupole_coupling_size_MHz": 10.0, "highest_NQR_line_MHz": 5.01}}}, "ground_state": {"method": "r²SCAN", "program": "our DFT code", "energy_above_hull_meV_per_atom": 6, "magnetic_order": "ferromagnetic"}, "notes_on_the_results": {"notes": ["By Löwdin's projections, Nb's d orbitals hold 4.49 electrons, and dxy + dx²−y² − (dxz + dyz)/2 − dz² is −0.01, with z along the axis of Vzz. These counts move charge from anions to cations, so they compare only between sites with like neighbours, and to about 0.03 electron. A positive imbalance makes Vzz more positive, but uneven p orbitals, which aren't counted, often outweigh it.", "The gradient at Ni1, Ni2 and Ni3 is less sure than the known error says. In our repeats of gradients over 0.3 × 10²¹ V/m² that passed our other checks, our DFT code's and VASP's sizes differed by over a quarter at 17 of 48 sites of Ni and 12 of 44 of Ir, against 4% of all others.", "At Mg, Ni1, Ni2 and Ni3, a coarser mesh of k-points may change the gradient by up to a quarter, or by 0.04 × 10²¹ V/m² where it is small.", "The remaining notes are on the crystal's structure and ground state.", "DFT often gives a metal weak moments that the real one lacks, so this one's may not be real."]}, "run_times": {"this_property": ["Our DFT code, r²SCAN single point with electric field gradients, 2 runs (8 atoms, spin-polarised): 38 s (1,960 k-points) and 49 s (4,096 k-points) on 16 vCPUs.", "Our DFT code, r²SCAN single point (8 atoms, 968 k-points, spin-polarised): 98 s on 4 vCPUs (Intel Xeon).", "Together these used 30 vCPU-minutes."]}}